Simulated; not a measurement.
{"formula": "Ca5In2Sn", "space_group": "I4/mcm", "property": "relaxed structure and formation energy", "method": {"name": "r²SCAN", "program": "dft", "known_error": "On alloys and other crystals with few anions or none in our tests, it missed measured formation enthalpies by 0.05 eV per atom and volumes by 1.5% on average. Its competing phases and elements may have used any of our builds. Put on one zero, their energies agreed within 0.13 meV per atom in nine of ten, but about one magnetic run in fifty ended in another state."}, "notes": ["A learned potential took the relaxation's first steps, and DFT finished it. No distortion of lower symmetry was looked for, except any that an order of spins or orbitals brings, so the crystal may be unstable against one.", "The values with spin–orbit coupling rest on a further run, with no atom moved. All the others leave it out.", "The hull is built from a list of measured and predicted phases of these elements, in the same method. Most of those were relaxed by a learned potential and then loosely by DFT, which in a few left the potential's cell as it was.", "The states at the Fermi level are averaged over about 0.1 eV.", "A label such as Ca1 counts that element's sites, in the structure's order.", "The formation energy is relative to fcc Ca, tetragonal In and grey Sn.", "Our list of phases has no other structure of this formula, so none was compared.", "r²SCAN puts grey tin, the reference for Sn, about 0.1 eV per atom too far below white tin, the metal (against the real difference in Mehl et al., arXiv:2010.07168). So a metal's formation energy can be about 0.1 eV too high for each Sn atom, as our fit to measured intermetallics also finds, with a wide scatter. That changes its energy above the hull only where elemental Sn is a competing phase."], "structure": {"cell": {"a": 8.369, "c": 14.826}, "sites": [["Ca", "4c", 0, 0, 0], ["Ca", "16l", 0.1763, 0.6763, 0.1431], ["In", "8h", 0.3802, 0.8802, 0], ["Sn", "4a", 0, 0, 0.25]], "relaxed_in": "r²SCAN", "before_relaxation": {"source": "a calculated one from the Alexandria database", "space_group": "I4/mcm", "cell": {"a": 8.347, "c": 14.912}, "sites": [["Ca", "4c", 0, 0, 0], ["Ca", "16l", 0.1733, 0.6733, 0.1458], ["In", "8h", 0.3779, 0.8779, 0], ["Sn", "4a", 0, 0, 0.25]]}}, "values": {"formation_energy_eV_per_atom": -0.554, "energy_above_hull_meV_per_atom": 55, "cohesive_energy_eV_per_atom": 2.86, "band_gap_eV": 0.0, "states_at_fermi_level_per_eV_per_atom": 0.64, "unenhanced_sommerfeld_coefficient_mJ_per_K2_per_mol_of_atoms": 1.51, "density_g_per_cm3": 3.51, "volume_Å3_per_atom": 32.45, "magnetic_order": "none", "formation_energy_with_spin_orbit_eV_per_atom": -0.558, "band_gap_with_spin_orbit_eV": 0.0, "states_at_fermi_level_with_spin_orbit_per_eV_per_atom": 0.65, "dimensions_of_bonding": 3, "is_polar": false, "nearest_neighbours_Å": {"In–In": 2.84, "Ca–In": 3.21, "Ca–Sn": 3.47}, "neighbours": {"Ca1": "4 In at 3.34 Å, 2 Sn at 3.71 Å and 8 Ca at 3.74 Å", "Ca2": "3 In (1 at 3.21 and 2 at 3.30 Å), 2 Sn at 3.47 Å and 11 Ca at 3.62 to 4.36 Å", "In": "1 In at 2.84 Å and 8 Ca (2 at 3.21, 4 at 3.30 and 2 at 3.34 Å)", "Sn": "10 Ca (8 at 3.47 and 2 at 3.71 Å)"}, "lowest_mixture_of_other_formulas": [{"formula": "Ca2In", "space_group": "Pnma", "share_of_atoms": 0.375, "formation_energy_eV_per_atom": -0.468, "structure_is_from": "the Materials Project"}, {"formula": "Ca2Sn", "space_group": "Pnma", "share_of_atoms": 0.375, "formation_energy_eV_per_atom": -0.766, "structure_is_from": "the Materials Project"}, {"formula": "CaIn", "space_group": "I4/mmm", "share_of_atoms": 0.25, "formation_energy_eV_per_atom": -0.586, "structure_is_from": "the Materials Project"}], "energy_above_that_mixture_meV_per_atom": 55}, "notes_on_the_results": {"notes": ["No lower state came from starting with parallel or opposed spins."]}, "run_times": {"relaxation_and_ground_state": ["The learned potential PET-MAD, first guess at the structure, which DFT may not use (16 atoms): 14 s on 4 vCPUs (Intel Xeon).", "r²SCAN single point, 5 runs (16 atoms): from 25 s (75 k-points, light settings) to 96 s (75 k-points, spin-polarised, light settings) on 4 vCPUs (Intel Xeon), summing to 5.4 min.", "r²SCAN single point, 5 runs (16 atoms): from 11 s (200 k-points) to 41 s (75 k-points, spin-polarised, light settings) on 16 vCPUs, summing to 2.2 min.", "r²SCAN relaxation (16 atoms, 75 k-points, 5 steps): 12 s on 16 vCPUs (AMD EPYC).", "r²SCAN single point with band energies (16 atoms, 5×5×5 k-mesh, bands at 61 k-points): 33 s on 16 vCPUs (Intel Xeon).", "r²SCAN single point with density of states (16 atoms, 75 k-points, 600-point k-mesh for the density of states): 9 s on 16 vCPUs (AMD EPYC).", "r²SCAN+SOC single point with density of states (16 atoms, 75 k-points, 600-point k-mesh for the density of states): 60 s on 16 vCPUs (Intel Xeon).", "Together these used 89 vCPU-minutes."]}}